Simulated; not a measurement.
{"reaction": "WCl5(OEt) → WCl5 + OEt", "what": "Loss of OEt from pentachloro(ethoxo)tungsten as a radical, in the gas", "ligands": {"OEt": "ethoxo"}, "about": "Each species is calculated as one uncharged molecule in vacuum, in its lowest form found, whatever its form in a real solid, liquid or vapour. Molecules are chosen to fill series, and some have never been made.", "series": ["Loss of X from WCl5X as a radical, in the gas", "Loss of OEt from W(OEt)Z5 as a radical, in the gas"], "method": {"program": "The DFT code, in Gaussian basis sets, with all electrons and scalar relativity (X2C).", "structures": "Shapes, conformers and spins were searched with the learned potential OrbMol-v2. The lowest few of each spin were then relaxed in PBE0-D3(BJ), which also gave the harmonic vibrations. That used x2c-TZVPPall on C and H, and the energies' basis on other atoms.", "energies": "Single points on those structures, each with a search for lower electronic states, in x2c-TZVPPall (quadruple zeta from K on) with added diffuse functions, and with no counterpoise correction. Open shells are unrestricted, and so is a singlet where that lowers it. Each species has the spin that is lowest in ωB97M-V, which is the main method. ωB97M(2) is a double hybrid. Its second-order term can fail badly for a partly filled d shell, above all in the first row.", "CCSD(T)": "On restricted Hartree–Fock orbitals, in x2c-TZVPPall, plus MP2's change on going to x2c-QZVPPall with added diffuse functions. Hf to Hg instead have cc-pwCVTZ-PP and cc-pwCVQZ-PP, with core potentials. The valence is correlated, with any shells just under it, and the rest is frozen. It isn't extrapolated to a complete basis.", "thermal_terms": "An ideal gas at 1 bar, of rigid rotors with PBE0-D3(BJ)'s unscaled harmonic vibrations. The entropy of modes under about 100 cm⁻¹ is damped by Grimme's formula. Only one conformer counts, so entropies and free energies of floppy molecules are rough. All the methods share these terms, and the spin–orbit shift.", "charges_and_bond_orders": "Intrinsic charges and spin populations come from the DFT code's own form of intrinsic atomic orbitals, and bond orders are Wiberg–Mayer indices in similar orbitals.", "spin_orbit_coupling": "Its shift is that of self-consistent two-component PBE0, in a triple-zeta basis with spin–orbit core potentials on heavy atoms. A light degenerate radical has its first-order lowering instead, and a free F, Cl or Br atom has its hydride's shift plus that lowering (an atom's from the DFT code's built-in PBE atom)."}, "check_against_measurements": "This reaction counts as unchecked, as the check had too few cases like it. On 30 measured transition metals' bond enthalpies (nearly all to F, Cl or methyl, and none of them to Zr or Hf), ωB97M-V is off by a mean of 18 kJ/mol (4.8%), and passes the marks that were set beforehand.", "check_of_the_search": "Of 139 random reactions that were searched again, with 2.5 times the effort and other random starts, 0 of 263 species and 2 of 32 saddles came out over 4 kJ/mol lower. The largest fall in a barrier was 41 kJ/mol (13%). The reaction enthalpies moved by a mean of 0.1 kJ/mol (0.04%). That leaves out 1 whose repeat hadn't ended.", "doubts": ["WCl5 has a degenerate ground state, whose spin–orbit lowering (about 13 kJ/mol to first order) is treated only roughly, and may be missed in part or wholly. Every method shares that error.", "Some of these results are doubtful; see the notes after them."], "products_less_reactants": {"enthalpy_at_298_K_kJ_per_mol": {"ωB97M-V": 247.3, "PBE0-D3(BJ)": 259.6, "r²SCAN-D4": 282.3, "ωB97M(2)": 283.3, "CCSD(T)": 282.3}, "agreement": "The 5 values agree on its sign. They span 36 kJ/mol, or 15% of ωB97M-V's.", "its_parts_kJ_per_mol": {"ωB97M-V electronic energy": 271.5, "spin–orbit shift": -9.6, "PBE0-D3(BJ) zero-point energy": -17.3, "heating to 298 K": 2.7}, "PBE0-D3(BJ)_entropy_at_298_K_J_per_mol_K": 193, "ωB97M-V_Gibbs_energy_at_1_bar_kJ_per_mol": {"298 K": 190, "500 K": 150, "700 K": 110}, "D3(BJ)_dispersion's_part_of_PBE0's_value_kJ_per_mol": 17.1}, "the_broken_bond_in_PBE0-D3(BJ)": {"ligand": "OEt", "distances_Å": {"W–O": 1.81}, "bond_order": 1.15, "relaxed_force_constant_N_per_m": 470, "ligand's_intrinsic_charge_e": -0.06, "ligand's_Bader_charge_e": -0.32, "electronic_energy_to_part_the_unrelaxed_fragments_kJ_per_mol": 394, "their_relaxation_afterwards_kJ_per_mol": {"the rest": -104, "the ligand": -6}}, "ceilings_on_the_rate": {"method": "A rough ceiling, as no path was searched: the equilibrium constant, times the rate at which the two products would rejoin if every collision of hard spheres 5 Å across did so, and at most kT/h. A barrier to rejoining, a change of spin or the need to line up makes the real rate lower, perhaps by powers of ten. It's the forward rate alone, in the high-pressure limit, so a small molecule at a reactor's pressure can be far slower, and a surface far faster. The rates aren't checked against measurements, and an error of 10 kJ/mol changes one 8-fold at 300 °C. The methods share their entropies, whose error can be tenfold too, and isn't in the spread.", "200 °C": {"log10_of_the_rate_per_s": {"ωB97M-V": -7.3, "PBE0-D3(BJ)": -8.7, "r²SCAN-D4": -11.2, "ωB97M(2)": -11.3, "CCSD(T)": -11.2}, "spread_across_methods_in_powers_of_ten": 4.0, "in_ωB97M-V": {"set_by": "the products' parting", "ΔH_kJ_per_mol": 246, "log10_of_the_prefactor_of_exp(−ΔH/RT)_per_s": 19.9}}, "300 °C": {"log10_of_the_rate_per_s": {"ωB97M-V": -2.6, "PBE0-D3(BJ)": -3.7, "r²SCAN-D4": -5.8, "ωB97M(2)": -5.8, "CCSD(T)": -5.8}, "spread_across_methods_in_powers_of_ten": 3.3, "in_ωB97M-V": {"set_by": "the products' parting", "ΔH_kJ_per_mol": 245, "log10_of_the_prefactor_of_exp(−ΔH/RT)_per_s": 19.8}}, "400 °C": {"log10_of_the_rate_per_s": {"ωB97M-V": 0.8, "PBE0-D3(BJ)": -0.2, "r²SCAN-D4": -1.9, "ωB97M(2)": -2.0, "CCSD(T)": -2.0}, "spread_across_methods_in_powers_of_ten": 2.8, "in_ωB97M-V": {"set_by": "the products' parting", "ΔH_kJ_per_mol": 245, "log10_of_the_prefactor_of_exp(−ΔH/RT)_per_s": 19.7}}}, "species": [{"species": "WCl5(OEt)", "name": "pentachloro(ethoxo)tungsten", "formula": "C2H5Cl5OW", "spin": "singlet", "starts_relaxed": {"by the learned potential": 32, "by DFT, until clearly higher": 3}, "in_PBE0-D3(BJ)": {"bonds_to_the_centre": [{"ligand": "Cl", "count": 2, "distances_Å": {"W–Cl": 2.32}, "bond_order": 0.84, "relaxed_force_constant_N_per_m": 193, "ligand's_intrinsic_charge_e": -0.3}, {"ligand": "Cl", "count": 3, "distances_Å": {"W–Cl": 2.292}, "bond_order": 0.91, "relaxed_force_constant_N_per_m": 227, "ligand's_intrinsic_charge_e": -0.28}, {"ligand": "OEt", "count": 1, "distances_Å": {"W–O": 1.81}, "bond_order": 1.15, "relaxed_force_constant_N_per_m": 470, "ligand's_intrinsic_charge_e": -0.06}], "angles_degrees": {"Cl–W–Cl": [87, 89, 90, 91, 92, 178], "Cl–W–O": [86, 95, 170]}, "centre's_charge_e": {"intrinsic": 1.48, "Bader": 2.73}, "dipole_moment_D": 4.35, "highest_filled_level_eV": -8.68, "orbital_gap_eV": 3.97, "zero_point_energy_kJ_per_mol": 203.4, "entropy_at_298_K_J_per_mol_K": 493, "strongest_harmonic_infrared_bands_[cm⁻¹,km/mol]": [[340, 54], [368, 267], [632, 91], [1111, 184], [1128, 179]], "atoms_Å": "W 0.000 0.000 0.000; Cl 1.784 1.452 -0.302; Cl 1.069 -1.655 -1.226; Cl 1.112 -0.802 1.837; Cl -1.081 1.587 1.242; Cl -1.770 -1.404 0.351; C -1.479 1.496 -3.643; C -0.281 0.940 -2.919; O -0.607 0.616 -1.590; H -1.836 2.406 -3.162; H -2.291 0.769 -3.669; H -1.197 1.736 -4.669; H 0.095 0.018 -3.377; H 0.546 1.657 -2.866"}}, {"species": "WCl5", "name": "tungsten pentachloride", "formula": "Cl5W", "spin": "doublet", "⟨S²⟩_in_ωB97M-V": 0.755, "starts_relaxed": {"by the learned potential": 16, "by DFT, until clearly higher": 6}, "in_PBE0-D3(BJ)": {"bonds_to_the_centre": [{"ligand": "Cl", "count": 2, "distances_Å": {"W–Cl": 2.3}, "bond_order": 0.88, "relaxed_force_constant_N_per_m": 226, "ligand's_intrinsic_charge_e": -0.32}, {"ligand": "Cl", "count": 2, "distances_Å": {"W–Cl": 2.233}, "bond_order": 1.04, "relaxed_force_constant_N_per_m": 250, "ligand's_intrinsic_charge_e": -0.21}, {"ligand": "Cl", "count": 1, "distances_Å": {"W–Cl": 2.219}, "bond_order": 1.07, "relaxed_force_constant_N_per_m": 264, "ligand's_intrinsic_charge_e": -0.18}], "angles_degrees": {"Cl–W–Cl": [89, 91, 116, 122, 177]}, "centre's_charge_e": {"intrinsic": 1.24, "Bader": 2.3}, "centre's_intrinsic_spin_population": 0.86, "dipole_moment_D": 0.67, "highest_filled_level_eV": -6.97, "orbital_gap_eV": 2.32, "zero_point_energy_kJ_per_mol": 17.0, "entropy_at_298_K_J_per_mol_K": 407, "strongest_harmonic_infrared_bands_[cm⁻¹,km/mol]": [[120, 22], [369, 156], [397, 149], [417, 9], [426, 81]], "atoms_Å": "W 0.000 0.000 0.000; Cl 0.737 0.326 -2.154; Cl -2.106 0.159 -0.725; Cl -0.787 -0.233 2.148; Cl 1.057 -1.947 0.122; Cl 0.979 1.917 0.596"}}, {"species": "OEt", "name": "ethoxyl radical", "formula": "C2H5O", "smiles": "CC[O]", "spin": "doublet", "⟨S²⟩_in_ωB97M-V": 0.754}], "notes_on_the_results": {"doubts": ["ωB97M-V's reaction energy is 35 kJ/mol below CCSD(T)'s 307 (both electronic), so the main value is unsure."]}, "run_times": ["search over shapes, conformers and spins, with the learned potential OrbMol-v2, 3 runs (6 to 14 atoms): 15 to 96 s each on 4 vCPUs (AMD EPYC).", "PBE0-D3(BJ) relaxations and vibrations, in the DFT code (14 atoms): 854 s on 8 vCPUs (AMD EPYC).", "single points in four functionals, with PBE0's charges and bond orders, in the DFT code (14 atoms): 179 s on 8 vCPUs (AMD EPYC).", "PBE0-D3(BJ) relaxations and vibrations, in the DFT code, 2 runs (6 to 8 atoms): 45 to 1,772 s each on 4 vCPUs (AMD EPYC).", "single points in four functionals, with PBE0's charges and bond orders, in the DFT code, 2 runs (6 to 8 atoms): 31 to 186 s each on 4 vCPUs (AMD EPYC).", "PBE0 single points without and with spin–orbit coupling, in the DFT code (14 atoms): 35 s on 8 vCPUs (AMD EPYC).", "CCSD(T) in a triple-zeta basis, and MP2 in a quadruple-zeta one, in the DFT code (14 atoms): 435 s on 32 vCPUs (AMD EPYC).", "PBE0 single points without and with spin–orbit coupling, in the DFT code, 2 runs (6 to 8 atoms): 19 to 89 s each on 4 vCPUs (AMD EPYC).", "CCSD(T) in a triple-zeta basis, and MP2 in a quadruple-zeta one, in the DFT code (6 atoms): 639 s on 16 vCPUs (AMD EPYC).", "CCSD(T) in a triple-zeta basis, and MP2 in a quadruple-zeta one, in the DFT code (8 atoms): 27 s on 8 vCPUs (AMD EPYC).", "PBE0-D3(BJ) single points of the two unrelaxed fragments, in the DFT code (6 atoms): 38 s on 8 vCPUs (AMD EPYC)."]}